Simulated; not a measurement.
{"formula": "Zr", "space_group": "Im-3m", "property": "surface energy and work function", "of": {"face": "(1 1 0)", "termination": "Zr, with Zr at 2.53 Å beneath it as cut"}, "method": {"name": "r²SCAN on a slab", "program": "dft", "known_error": "In our r²SCAN tests, work functions were 0.2 eV too low on average and up to 0.7 (37 faces of 16 crystals), and five elements' mean surface energies within 21% of measurement; compounds' are untested."}, "notes": ["The surface stress is rough: in our test on one face of a metal, it went from 0.8 to 1.9 N/m with the mesh and the thickness.", "The cut breaks 44.2 Zr–Zr (3.10 to 3.58 Å) bonds per nm², for the two new faces together.", "The slab is bare and stoichiometric. A learned potential (PET-OMat) chose its cut and starting positions, from which r²SCAN relaxed it, with its middle held. A reconstruction may have been missed, and no other thickness was tried.", "The remaining notes are on the crystal's structure and ground state.", "A real form can lie above another if it is made at high pressure or temperature. DFT can also misrank two forms, as r²SCAN puts rutile above anatase, and hcp Co above bcc."], "caution": "Some of these results are doubtful; see the notes after them.", "values": {"surface_energy_J_per_m2": 1.56, "work_function_eV": 4.23, "tensile_surface_stress_averaged_over_directions_N_per_m": 1.8, "outer_atoms_move_out_from_slab_middle_A": {"Zr": -0.08}}, "measured": ["Measured on Zr (α (hcp), P63/mmc): mean surface energy 1.9 J/m².", "Measured on Zr (β (bcc), Im-3m): work function 4 eV (polycrystal)."], "structure": {"cell": {"a": 3.579}, "sites": [["Zr", "2a", 0, 0, 0]], "relaxed_in": "r²SCAN", "starting_structure": "a calculated one from the Materials Project", "slab": {"atoms": 6, "thickness_A": 15.2, "surface_cell": {"a": 3.1, "b": 3.1, "gamma": 109.5}}}, "ground_state": {"method": "r²SCAN", "program": "dft", "energy_above_hull_meV_per_atom": 131, "magnetic_order": "none"}, "notes_on_the_results": {"notes": ["Relaxed in a learned potential, the crystal itself gains a little by distorting, which may have lowered this surface energy by up to 0.13 J/m².", "The remaining notes are on the crystal's structure and ground state.", "Another structure of this formula, a measured one (COD 9008523) in space group P6_3/mmc, lies 119 meV per atom below the crystal."]}, "run_times": {"this_property": ["The learned potential PET-OMat, first guess at the structure, which DFT may not use (1 atom): 9 s on 4 vCPUs (AMD EPYC).", "The learned potential PET-OMat, screening and relaxations of candidate slabs, 3 runs (at most 112 atoms): from 20 s (1 face) to 57 s (7 faces) on 16 vCPUs (AMD EPYC), summing to 1.8 min.", "r²SCAN relaxation in a fixed cell, 3 runs (cell with vacuum): from 13 s (9 atoms, 121 k-points, 4 steps) to 86 s (28 atoms, 44 k-points, 6 steps) on 16 vCPUs (AMD EPYC), summing to 2.1 min.", "r²SCAN relaxation in a fixed cell (6 atoms, 144 k-points, cell with vacuum, 5 steps): 28 s on 4 vCPUs (AMD EPYC).", "r²SCAN single point, 5 runs: from 17 s (1 atom, 9,472 k-points) to 54 s (1 atom, 14,848 k-points) on 4 vCPUs (AMD EPYC), summing to 2.4 min.", "r²SCAN single point, 3 runs: from 23 s (2 atoms, 4,640 k-points) to 50 s (28 atoms, 80 k-points, cell with vacuum) on 16 vCPUs (AMD EPYC), summing to 1.9 min.", "Together these used 1.7 vCPU-hours.", "These runs were for 4 cuts of its faces together."]}}